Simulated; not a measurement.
{"formula": "YSc3Hf", "space_group": "Pmma", "property": "electric field gradients and quadrupole couplings", "method": {"name": "r²SCAN", "program": "dft", "known_error": "In our tests on 74 crystals, none a known magnet or with a U, 83 quadrupole couplings lay typically 10% from the measured ones, but small ones can be far off, and in four salts with nearly degenerate d orbitals Fe's Mössbauer splittings were mostly 1.6 to 3 times too large."}, "notes": ["The gradients are for atoms at rest. Vzz is the tensor's principal value of largest size. A coupling is the size of eQVzz/h, for the isotope's tabulated quadrupole moment Q (Stone, IAEA, INDC(NDS)-0833, 2021). A site's number counts its element's sites in the structure's order.", "Spin–orbit coupling is left out, which can move the gradients at and beside Hf. In our tests it moved some heavy elements' by next to nothing, and Bi's in Bi₂Se₃ by over half.", "The gradients are those of the magnetic state, whose order, uneven filling of the orbitals or slight distortion can give a site a gradient or an asymmetry that the structure's symmetry forbids. Where it makes a site's atoms differ, the largest is given. An NQR line leaves out the hyperfine field of that order, which would split it."], "caution": "Some of these results are doubtful; see the notes after them.", "structure": {"cell": {"a": 5.196, "b": 3.254, "c": 14.935}, "sites": [["Y", "2e", 0.25, 0, 0.1462], ["Sc", "2e", 0.25, 0, 0.5464], ["Sc", "2e", 0.25, 0, 0.7375], ["Sc", "2f", 0.25, 0.5, 0.9384], ["Hf", "2f", 0.25, 0.5, 0.3584]], "relaxed_in": "r²SCAN", "starting_structure": "a calculated one from the Alexandria database"}, "values": {"sites": {"Y": {"Vzz_1e21_V_per_m2": -6.34, "asymmetry": 0.25}, "Sc1": {"Vzz_1e21_V_per_m2": 1.69, "asymmetry": 0.43, "Vzz_axis": "along c (towards a neighbouring Sc)", "isotope": "45Sc", "quadrupole_coupling_size_MHz": 9.0, "highest_NQR_line_MHz": 1.89}, "Sc2": {"Vzz_1e21_V_per_m2": 0.67, "asymmetry": 0.85, "Vzz_axis": "along c (towards a neighbouring Sc)", "isotope": "45Sc", "quadrupole_coupling_size_MHz": 3.54, "highest_NQR_line_MHz": 0.699}, "Sc3": {"Vzz_1e21_V_per_m2": 2.14, "asymmetry": 0.08, "Vzz_axis": "along a", "isotope": "45Sc", "quadrupole_coupling_size_MHz": 11.4, "highest_NQR_line_MHz": 2.44}, "Hf": {"Vzz_1e21_V_per_m2": -22.1, "asymmetry": 0.31, "isotope": "177Hf", "quadrupole_coupling_size_MHz": 1801, "highest_NQR_line_MHz": 382}}}, "ground_state": {"method": "r²SCAN", "program": "dft", "energy_above_hull_meV_per_atom": 108, "magnetic_order": "antiferromagnetic", "kind_of_order_is_decided_in_this_method": false}, "notes_on_the_results": {"notes": ["At Y and Hf, a coarser mesh of k-points may change the gradient by up to a quarter, or by 0.04 × 10²¹ V/m² where it is small.", "Where the asymmetry is near 1, Vzz's sign and axis say little.", "The remaining notes are on the crystal's structure and ground state.", "The magnetic order is undecided, since the lowest states are too close to rank with confidence. DFT often gives a metal weak moments that the real one lacks, so this one's may not be real."]}, "run_times": {"this_property": ["r²SCAN single point with electric field gradients, 2 runs (20 atoms, spin-polarised): 3.3 min (192 k-points) and 8.1 min (360 k-points) on 16 vCPUs (Intel Xeon)."]}}